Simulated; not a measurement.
{"material": "amorphous Sn₂Ta₂O₉ on GaN", "family": "amorphous insulators on GaN and silicon carbide", "design": {"channel": "GaN", "host": "Ta", "guest": "Sn", "share": 0.5, "nitrogen": 0}, "what": "one periodic stack of amorphous Sn₂Ta₂O₉ and GaN(0001), with two interfaces", "formula": "Ga120Sn16Ta16H18N120O81", "method": "Quenched from the melt with the learned potential PET-MAD, and partly relaxed in r²SCAN with the channel's inner planes held. The barriers use this stack's line-up, HSE06 edges for the channel, and dielectric-dependent PBE0 edges for the vibrating glass. The channel is two mirrored halves, whose backs are capped with hydrogen and face each other across a gap.", "check_against_measurements": {"summary": "Barriers for holes were compared with 18 photoemission values from three groups, mostly of simple oxides on GaN. A change of insulator within one group's values was 0.63 eV off, against 1.03 eV for predicting no change, but among the metal oxides alone it was hardly better than predicting no change. Barriers for electrons failed the same check (1.6 eV off, no better than no change), and oxynitrides, the interface's own dipole and the other properties are unchecked.", "properties": {"barrier for holes": {"bar": "missed, with an error in a change of 0.63 eV, where 0.5 was allowed and predicting no change gives 1.03", "least_change_taken_as_resolved": "0.65 eV"}}, "failed": {"barrier for electrons": "an error in a change of 1.63 eV, against a bar of 0.50 and 1.60 for predicting no change"}}, "known_limit": "Against 12 measured cases on GaN and SiC, ten of this method's conduction edges were within about 0.8 eV, as often high as low. MgO's was about 3 eV too low, and that of an oxide of Al and Ti 1.5 eV too high. So a change in the barrier for electrons between insulators was no better than predicting none.", "caveats": ["By our own rule, a cell is partly crystallised if its cations' strongest Bragg peak is over half a perfect crystal's. Glassy ones have 0.15 to 0.4 of it, and some lie between.", "The hybrid's gaps of these glasses can miss those of real films by about 2 eV either way. Silica's is 9.9 eV against a measured 8.9 (Afanas'ev and Stesmans, 2000), and MgO's barriers on GaN are 2.3 eV for holes and 0.1 for electrons, against a measured 1.2 and 2.8 (Supardan and colleagues, 2019)."], "against_photoemission": "This very pair wasn't compared. In the check's Ta₂O₅ on GaN, the insulator's conduction edge over the channel's valence edge is 0.78 eV above one group's measured value, and the barrier for holes is 0.44 eV above one group's measured value. This design may miss by another amount.", "quench_ps": 13.8, "partly_crystallised": false, "strongest_bragg_peak_of_the_cations": 0.299, "barriers_ev": {"electrons": -0.011, "holes": 1.434}, "r2scan_gap_at_one_k_point_ev": 2.233, "largest_force_left_ev_angstrom": 0.059, "structure_from_learned_potential": {"lattice_angstrom": [[9.567, 5.524, 0.0], [-9.567, 5.524, 0.0], [0.0, 0.0, 45.777]], "sites_fractional": [["Ga", 0.0009, 0.5027, 0.6132], ["Ga", 0.1654, 0.8366, 0.6133], ["Ga", 0.0019, 0.0034, 0.6134], ["Ga", 0.1682, 0.3422, 0.6124], ["Ga", 0.3418, 0.675, 0.613], ["Ga", 0.3302, 0.1702, 0.6149], ["Ga", 0.5013, 0.5006, 0.6099], ["Ga", 0.6703, 0.8342, 0.6102], ["Ga", 0.5001, 0.0049, 0.6129], ["Ga", 0.6686, 0.3358, 0.6134], ["Ga", 0.8332, 0.6678, 0.612], ["Ga", 0.8312, 0.1656, 0.6141], ["N", 0.1702, 0.6702, 0.5998], ["N", 0.3315, 0.0036, 0.5996], ["N", 0.1649, 0.1722, 0.5992], ["N", 0.3352, 0.5059, 0.5983], ["N", 0.5044, 0.8394, 0.5986], ["N", 0.4994, 0.3315, 0.599], ["N", 0.669, 0.6675, 0.5968], ["N", 0.8367, 0.0025, 0.5983], ["N", 0.6665, 0.168, 0.599], ["N", 0.8363, 0.5031, 0.5987], ["N", 0.999, 0.8364, 0.5987], ["N", 0.998, 0.3354, 0.5993], ["Ga", 0.1669, 0.6671, 0.5568], ["Ga", 0.333, 0.0008, 0.5569], ["Ga", 0.1665, 0.1672, 0.5567], ["Ga", 0.3332, 0.5008, 0.5559], ["Ga", 0.5003, 0.8342, 0.5561], ["Ga", 0.4998, 0.332, 0.5565], ["Ga", 0.6676, 0.6669, 0.5552], ["Ga", 0.8346, 0.001, 0.5562], ["Ga", 0.6669, 0.1667, 0.5566], ["Ga", 0.8337, 0.5002, 0.5563], ["Ga", 0.9997, 0.8339, 0.5563], ["Ga", 0.9993, 0.3332, 0.5567], ["N", 0.0, 0.5, 0.5422], ["N", 0.1667, 0.8333, 0.5422], ["N", 0.0, 0.0, 0.5422], ["N", 0.1667, 0.3333, 0.5422], ["N", 0.3333, 0.6667, 0.5422], ["N", 0.3333, 0.1667, 0.5422], ["N", 0.5, 0.5, 0.5422], ["N", 0.6667, 0.8333, 0.5422], ["N", 0.5, 0.0, 0.5422], ["N", 0.6667, 0.3333, 0.5422], ["N", 0.8333, 0.6667, 0.5422], ["N", 0.8333, 0.1667, 0.5422], ["Ga", 0.0, 0.5, 0.4994], ["Ga", 0.1667, 0.8333, 0.4994], ["Ga", 0.0, 0.0, 0.4994], ["Ga", 0.1667, 0.3333, 0.4994], ["Ga", 0.3333, 0.6667, 0.4994], ["Ga", 0.3333, 0.1667, 0.4994], ["Ga", 0.5, 0.5, 0.4994], ["Ga", 0.6667, 0.8333, 0.4994], ["Ga", 0.5, 0.0, 0.4994], ["Ga", 0.6667, 0.3333, 0.4994], ["Ga", 0.8333, 0.6667, 0.4994], ["Ga", 0.8333, 0.1667, 0.4994], ["N", 0.1667, 0.6667, 0.4855], ["N", 0.3333, 1.0, 0.4855], ["N", 0.1667, 0.1667, 0.4855], ["N", 0.3333, 0.5, 0.4855], ["N", 0.5, 0.8333, 0.4855], ["N", 0.5, 0.3333, 0.4855], ["N", 0.6667, 0.6667, 0.4855], ["N", 0.8333, 1.0, 0.4855], ["N", 0.6667, 0.1667, 0.4855], ["N", 0.8333, 0.5, 0.4855], ["N", 0.0, 0.8333, 0.4855], ["N", 1.0, 0.3333, 0.4855], ["Ga", 0.1667, 0.6667, 0.4427], ["Ga", 0.3333, 1.0, 0.4427], ["Ga", 0.1667, 0.1667, 0.4427], ["Ga", 0.3333, 0.5, 0.4427], ["Ga", 0.5, 0.8333, 0.4427], ["Ga", 0.5, 0.3333, 0.4427], ["Ga", 0.6667, 0.6667, 0.4427], ["Ga", 0.8333, 1.0, 0.4427], ["Ga", 0.6667, 0.1667, 0.4427], ["Ga", 0.8333, 0.5, 0.4427], ["Ga", 0.0, 0.8333, 0.4427], ["Ga", 1.0, 0.3333, 0.4427], ["N", 0.0, 0.5, 0.4287], ["N", 0.1667, 0.8333, 0.4287], ["N", 0.0, 0.0, 0.4287], ["N", 0.1667, 0.3333, 0.4287], ["N", 0.3333, 0.6667, 0.4287], ["N", 0.3333, 0.1667, 0.4287], ["N", 0.5, 0.5, 0.4287], ["N", 0.6667, 0.8333, 0.4287], ["N", 0.5, 0.0, 0.4287], ["N", 0.6667, 0.3333, 0.4287], ["N", 0.8333, 0.6667, 0.4287], ["N", 0.8333, 0.1667, 0.4287], ["Ga", 0.0, 0.5, 0.386], ["Ga", 0.1667, 0.8333, 0.386], ["Ga", 0.0, 0.0, 0.386], ["Ga", 0.1667, 0.3333, 0.386], ["Ga", 0.3333, 0.6667, 0.386], ["Ga", 0.3333, 0.1667, 0.386], ["Ga", 0.5, 0.5, 0.386], ["Ga", 0.6667, 0.8333, 0.386], ["Ga", 0.5, 0.0, 0.386], ["Ga", 0.6667, 0.3333, 0.386], ["Ga", 0.8333, 0.6667, 0.386], ["Ga", 0.8333, 0.1667, 0.386], ["N", 0.1667, 0.6667, 0.372], ["N", 0.3333, 1.0, 0.372], ["N", 0.1667, 0.1667, 0.372], ["N", 0.3333, 0.5, 0.372], ["N", 0.5, 0.8333, 0.372], ["N", 0.5, 0.3333, 0.372], ["N", 0.6667, 0.6667, 0.372], ["N", 0.8333, 1.0, 0.372], ["N", 0.6667, 0.1667, 0.372], ["N", 0.8333, 0.5, 0.372], ["N", 0.0, 0.8333, 0.372], ["N", 1.0, 0.3333, 0.372], ["H", 0.3333, 1.0, 0.3497], ["H", 0.1667, 0.1667, 0.3497], ["H", 0.3333, 0.5, 0.3497], ["H", 0.5, 0.8333, 0.3497], ["H", 0.6667, 0.6667, 0.3497], ["H", 0.6667, 0.1667, 0.3497], ["H", 0.8333, 0.5, 0.3497], ["H", 0.0, 0.8333, 0.3497], ["H", 1.0, 0.3333, 0.3497], ["Ga", 0.0029, 0.4997, 0.0003], ["Ga", 0.1686, 0.8337, 0.001], ["Ga", 0.0002, 0.9955, 0.999], ["Ga", 0.1701, 0.3274, 0.9986], ["Ga", 0.3345, 0.6629, 0.003], ["Ga", 0.3389, 0.1663, 0.0017], ["Ga", 0.5012, 0.4975, 0.9994], ["Ga", 0.6619, 0.8289, 0.0002], ["Ga", 0.4969, 0.9928, 0.0001], ["Ga", 0.6714, 0.3359, 0.0], ["Ga", 0.8368, 0.6695, 0.9994], ["Ga", 0.8306, 0.164, 0.998], ["N", 0.1669, 0.666, 0.0146], ["N", 0.3351, 0.9984, 0.0152], ["N", 0.1684, 0.1633, 0.0135], ["N", 0.3326, 0.4939, 0.0145], ["N", 0.4988, 0.8311, 0.0158], ["N", 0.5049, 0.3335, 0.0149], ["N", 0.6687, 0.6654, 0.0136], ["N", 0.8318, 0.9975, 0.0128], ["N", 0.6641, 0.1643, 0.013], ["N", 0.8376, 0.5021, 0.0138], ["N", 0.0016, 0.8321, 0.0146], ["N", 0.002, 0.3304, 0.0126], ["Ga", 0.1664, 0.6668, 0.0569], ["Ga", 0.3339, 0.9998, 0.0571], ["Ga", 0.1667, 0.1663, 0.0563], ["Ga", 0.3332, 0.4983, 0.0567], ["Ga", 0.5003, 0.8336, 0.0575], ["Ga", 0.5011, 0.3338, 0.0568], ["Ga", 0.6669, 0.6664, 0.0562], ["Ga", 0.8331, 0.9998, 0.0557], ["Ga", 0.6663, 0.1663, 0.056], ["Ga", 0.834, 0.5007, 0.0565], ["Ga", 0.0001, 0.8333, 0.0567], ["Ga", 0.0004, 0.3327, 0.0558], ["N", 0.0, 0.5, 0.0707], ["N", 0.1667, 0.8333, 0.0707], ["N", 0.0, 0.0, 0.0707], ["N", 0.1667, 0.3333, 0.0707], ["N", 0.3333, 0.6667, 0.0707], ["N", 0.3333, 0.1667, 0.0707], ["N", 0.5, 0.5, 0.0707], ["N", 0.6667, 0.8333, 0.0707], ["N", 0.5, 0.0, 0.0707], ["N", 0.6667, 0.3333, 0.0707], ["N", 0.8333, 0.6667, 0.0707], ["N", 0.8333, 0.1667, 0.0707], ["Ga", 0.0, 0.5, 0.1135], ["Ga", 0.1667, 0.8333, 0.1135], ["Ga", 0.0, 0.0, 0.1135], ["Ga", 0.1667, 0.3333, 0.1135], ["Ga", 0.3333, 0.6667, 0.1135], ["Ga", 0.3333, 0.1667, 0.1135], ["Ga", 0.5, 0.5, 0.1135], ["Ga", 0.6667, 0.8333, 0.1135], ["Ga", 0.5, 0.0, 0.1135], ["Ga", 0.6667, 0.3333, 0.1135], ["Ga", 0.8333, 0.6667, 0.1135], ["Ga", 0.8333, 0.1667, 0.1135], ["N", 0.1667, 0.6667, 0.1275], ["N", 0.3333, 1.0, 0.1275], ["N", 0.1667, 0.1667, 0.1275], ["N", 0.3333, 0.5, 0.1275], ["N", 0.5, 0.8333, 0.1275], ["N", 0.5, 0.3333, 0.1275], ["N", 0.6667, 0.6667, 0.1275], ["N", 0.8333, 1.0, 0.1275], ["N", 0.6667, 0.1667, 0.1275], ["N", 0.8333, 0.5, 0.1275], ["N", 0.0, 0.8333, 0.1275], ["N", 1.0, 0.3333, 0.1275], ["Ga", 0.1667, 0.6667, 0.1702], ["Ga", 0.3333, 1.0, 0.1702], ["Ga", 0.1667, 0.1667, 0.1702], ["Ga", 0.3333, 0.5, 0.1702], ["Ga", 0.5, 0.8333, 0.1702], ["Ga", 0.5, 0.3333, 0.1702], ["Ga", 0.6667, 0.6667, 0.1702], ["Ga", 0.8333, 1.0, 0.1702], ["Ga", 0.6667, 0.1667, 0.1702], ["Ga", 0.8333, 0.5, 0.1702], ["Ga", 0.0, 0.8333, 0.1702], ["Ga", 1.0, 0.3333, 0.1702], ["N", 0.0, 0.5, 0.1842], ["N", 0.1667, 0.8333, 0.1842], ["N", 0.0, 0.0, 0.1842], ["N", 0.1667, 0.3333, 0.1842], ["N", 0.3333, 0.6667, 0.1842], ["N", 0.3333, 0.1667, 0.1842], ["N", 0.5, 0.5, 0.1842], ["N", 0.6667, 0.8333, 0.1842], ["N", 0.5, 0.0, 0.1842], ["N", 0.6667, 0.3333, 0.1842], ["N", 0.8333, 0.6667, 0.1842], ["N", 0.8333, 0.1667, 0.1842], ["Ga", 0.0, 0.5, 0.2269], ["Ga", 0.1667, 0.8333, 0.2269], ["Ga", 0.0, 0.0, 0.2269], ["Ga", 0.1667, 0.3333, 0.2269], ["Ga", 0.3333, 0.6667, 0.2269], ["Ga", 0.3333, 0.1667, 0.2269], ["Ga", 0.5, 0.5, 0.2269], ["Ga", 0.6667, 0.8333, 0.2269], ["Ga", 0.5, 0.0, 0.2269], ["Ga", 0.6667, 0.3333, 0.2269], ["Ga", 0.8333, 0.6667, 0.2269], ["Ga", 0.8333, 0.1667, 0.2269], ["N", 0.1667, 0.6667, 0.2409], ["N", 0.3333, 1.0, 0.2409], ["N", 0.1667, 0.1667, 0.2409], ["N", 0.3333, 0.5, 0.2409], ["N", 0.5, 0.8333, 0.2409], ["N", 0.5, 0.3333, 0.2409], ["N", 0.6667, 0.6667, 0.2409], ["N", 0.8333, 1.0, 0.2409], ["N", 0.6667, 0.1667, 0.2409], ["N", 0.8333, 0.5, 0.2409], ["N", 0.0, 0.8333, 0.2409], ["N", 1.0, 0.3333, 0.2409], ["H", 0.3333, 1.0, 0.2632], ["H", 0.1667, 0.1667, 0.2632], ["H", 0.3333, 0.5, 0.2632], ["H", 0.5, 0.8333, 0.2632], ["H", 0.6667, 0.6667, 0.2632], ["H", 0.6667, 0.1667, 0.2632], ["H", 0.8333, 0.5, 0.2632], ["H", 0.0, 0.8333, 0.2632], ["H", 1.0, 0.3333, 0.2632], ["O", 0.664, 0.5072, 0.698], ["O", 0.0178, 0.1433, 0.7969], ["O", 0.1402, 0.6662, 0.7539], ["O", 0.3143, 0.3033, 0.7078], ["O", 0.6972, 0.3701, 0.9593], ["O", 0.5282, 0.1702, 0.9198], ["Ta", 0.6513, 0.6572, 0.6751], ["Sn", 0.865, 0.5379, 0.9334], ["O", 0.4489, 0.5108, 0.7569], ["Ta", 0.0585, 0.1024, 0.8339], ["O", 0.8854, 0.4831, 0.8011], ["O", 0.0087, 0.9959, 0.9598], ["Sn", 0.1567, 0.2006, 0.915], ["O", 0.1362, 0.4276, 0.7095], ["O", 0.8217, 0.1732, 0.9588], ["O", 0.7782, 0.8516, 0.791], ["O", 0.8181, 0.1603, 0.891], ["Sn", 0.7101, 0.1725, 0.9264], ["O", 0.5878, 0.4333, 0.8612], ["Ta", 0.208, 0.7333, 0.8795], ["O", 0.3077, 0.1811, 0.6538], ["O", 0.4014, 0.5086, 0.8676], ["O", 0.5819, 0.3189, 0.8113], ["Sn", 0.774, 0.9594, 0.887], ["O", 0.3786, 0.1672, 0.9621], ["Ta", 0.81, 0.7658, 0.8241], ["O", 0.171, 0.3228, 0.9569], ["O", 0.8532, 0.6407, 0.8462], ["O", 0.127, 0.8283, 0.6524], ["O", 0.129, 0.726, 0.8089], ["Sn", 0.8195, 0.4711, 0.6788], ["O", 0.1923, 0.0283, 0.9173], ["O", 0.516, 0.6735, 0.9102], ["O", 0.6764, 0.5141, 0.9137], ["O", 0.1931, 0.8675, 0.9613], ["O", 0.3825, 0.4132, 0.8159], ["O", 0.8434, 0.3446, 0.7073], ["O", 0.6914, 0.8223, 0.65], ["O", 0.827, 0.1439, 0.6531], ["O", 0.6291, 0.9205, 0.6957], ["Ta", 0.2091, 0.9198, 0.8143], ["Sn", 0.1737, 0.2106, 0.6759], ["O", 0.5151, 0.6192, 0.7033], ["O", 0.0181, 0.9046, 0.8184], ["O", 0.9664, 0.0313, 0.9065], ["O", 0.0027, 0.2474, 0.8471], ["O", 0.7034, 0.5891, 0.8022], ["Sn", 0.1629, 0.4864, 0.9385], ["O", 0.5484, 0.3496, 0.7477], ["O", 0.8328, 0.1115, 0.7418], ["O", 0.2481, 0.1248, 0.8259], ["O", 0.6213, 0.9402, 0.8595], ["O", 0.0137, 0.5126, 0.959], ["Sn", 0.5235, 0.4268, 0.7855], ["Ta", 0.4837, 0.4401, 0.7221], ["O", 0.1814, 0.374, 0.6531], ["Ta", 0.4514, 0.8811, 0.6853], ["Ta", 0.07, 0.5523, 0.7869], ["O", 0.1836, 0.5091, 0.8095], ["Sn", 0.3613, 0.5813, 0.8307], ["O", 0.8773, 0.9588, 0.8488], ["O", 0.1268, 0.9185, 0.7113], ["O", 0.8008, 0.3416, 0.8522], ["O", 0.4857, 0.4722, 0.9607], ["O", 0.0072, 0.0061, 0.6556], ["O", 0.3217, 0.6453, 0.9631], ["Sn", 0.1851, 0.5512, 0.676], ["O", 0.6854, 0.3356, 0.6524], ["O", 0.4674, 0.9536, 0.9598], ["O", 0.0002, 0.382, 0.7621], ["O", 0.9984, 0.1557, 0.7001], ["O", 0.4825, 0.7486, 0.8067], ["O", 0.6303, 0.9556, 0.9172], ["O", 0.7793, 0.7814, 0.9006], ["O", 0.8268, 0.6572, 0.6533], ["O", 0.2638, 0.7294, 0.7005], ["Sn", 0.8242, 0.9973, 0.6773], ["O", 0.4735, 0.9863, 0.6528], ["O", 0.6753, 0.0482, 0.8011], ["O", 0.0107, 0.713, 0.9108], ["O", 0.1795, 0.199, 0.869], ["O", 0.5971, 0.7941, 0.9625], ["Ta", 0.7493, 0.4516, 0.8305], ["O", 0.8645, 0.6882, 0.9589], ["Ta", 0.608, 0.6048, 0.8866], ["Ta", 0.3307, 0.9976, 0.9366], ["O", 0.6558, 0.713, 0.8508], ["O", 0.3724, 0.3129, 0.9064], ["O", 0.1811, 0.8611, 0.8586], ["O", 0.3497, 0.8858, 0.9074], ["O", 0.4202, 0.9723, 0.7167], ["Ta", 0.5315, 0.9192, 0.8251], ["O", 0.2683, 0.646, 0.9123], ["O", 0.8508, 0.3772, 0.9108], ["O", 0.341, 0.7345, 0.8535], ["O", 0.3562, 0.6928, 0.654], ["O", 0.0936, 0.3468, 0.9049], ["Ta", 0.9596, 0.2962, 0.7256], ["O", 0.4032, 0.9825, 0.8234], ["O", 0.0068, 0.5079, 0.6545], ["O", 0.2418, 0.9477, 0.7737], ["O", 0.0678, 0.5427, 0.8709], ["Sn", 0.5183, 0.3437, 0.9374], ["Ta", 0.9519, 0.3415, 0.8737], ["Sn", 0.8263, 0.0414, 0.7803], ["O", 0.8325, 0.8271, 0.6946], ["Sn", 0.9714, 0.8632, 0.9274], ["O", 0.5279, 0.5319, 0.6487], ["Ta", 0.4722, 0.7873, 0.9348], ["Sn", 0.2339, 0.8527, 0.7354], ["O", 0.9588, 0.6463, 0.6994], ["Ta", 0.0025, 0.8148, 0.6815], ["Sn", 0.379, 0.3143, 0.8554]]}, "structure_after_r2scan": {"lattice_angstrom": [[9.567, 5.524, 0.0], [-9.567, 5.524, 0.0], [0.0, 0.0, 45.777]], "sites_fractional": [["Ga", 0.999, 0.5008, 0.6131], ["Ga", 0.1638, 0.835, 0.6134], ["Ga", 1.0, 0.0013, 0.6132], ["Ga", 0.1667, 0.3402, 0.6123], ["Ga", 0.3398, 0.6732, 0.6128], ["Ga", 0.3288, 0.1688, 0.6148], ["Ga", 0.5001, 0.4994, 0.6093], ["Ga", 0.6689, 0.833, 0.6098], ["Ga", 0.4983, 0.0031, 0.6128], ["Ga", 0.6672, 0.3338, 0.6133], ["Ga", 0.8314, 0.666, 0.6117], ["Ga", 0.8302, 0.164, 0.6139], ["N", 0.1685, 0.6688, 0.6], ["N", 0.33, 0.0022, 0.5997], ["N", 0.1634, 0.1706, 0.5992], ["N", 0.3336, 0.5044, 0.5983], ["N", 0.5026, 0.8377, 0.5987], ["N", 0.4982, 0.3301, 0.5989], ["N", 0.6681, 0.6665, 0.5966], ["N", 0.8355, 0.0011, 0.5982], ["N", 0.6655, 0.1663, 0.5991], ["N", 0.8348, 0.5015, 0.5987], ["N", 0.9977, 0.8347, 0.5988], ["N", 0.997, 0.334, 0.5994], ["Ga", 0.1667, 0.667, 0.5568], ["Ga", 0.3328, 0.0007, 0.5568], ["Ga", 0.1663, 0.1671, 0.5566], ["Ga", 0.3329, 0.5007, 0.5558], ["Ga", 0.5001, 0.8341, 0.556], ["Ga", 0.4997, 0.3317, 0.5564], ["Ga", 0.6676, 0.6669, 0.555], ["Ga", 0.8346, 0.001, 0.556], ["Ga", 0.6667, 0.1665, 0.5566], ["Ga", 0.8335, 0.5, 0.5562], ["Ga", 0.9996, 0.8338, 0.5563], ["Ga", 0.9992, 0.3331, 0.5566], ["N", 0.0, 0.5, 0.5422], ["N", 0.1667, 0.8333, 0.5422], ["N", 0.0, 0.0, 0.5422], ["N", 0.1667, 0.3333, 0.5422], ["N", 0.3333, 0.6667, 0.5422], ["N", 0.3333, 0.1667, 0.5422], ["N", 0.5, 0.5, 0.5422], ["N", 0.6667, 0.8333, 0.5422], ["N", 0.5, 0.0, 0.5422], ["N", 0.6667, 0.3333, 0.5422], ["N", 0.8333, 0.6667, 0.5422], ["N", 0.8333, 0.1667, 0.5422], ["Ga", 0.0, 0.5, 0.4994], ["Ga", 0.1667, 0.8333, 0.4994], ["Ga", 0.0, 0.0, 0.4994], ["Ga", 0.1667, 0.3333, 0.4994], ["Ga", 0.3333, 0.6667, 0.4994], ["Ga", 0.3333, 0.1667, 0.4994], ["Ga", 0.5, 0.5, 0.4994], ["Ga", 0.6667, 0.8333, 0.4994], ["Ga", 0.5, 0.0, 0.4994], ["Ga", 0.6667, 0.3333, 0.4994], ["Ga", 0.8333, 0.6667, 0.4994], ["Ga", 0.8333, 0.1667, 0.4994], ["N", 0.1667, 0.6667, 0.4855], ["N", 0.3333, 1.0, 0.4855], ["N", 0.1667, 0.1667, 0.4855], ["N", 0.3333, 0.5, 0.4855], ["N", 0.5, 0.8333, 0.4855], ["N", 0.5, 0.3333, 0.4855], ["N", 0.6667, 0.6667, 0.4855], ["N", 0.8333, 1.0, 0.4855], ["N", 0.6667, 0.1667, 0.4855], ["N", 0.8333, 0.5, 0.4855], ["N", 0.0, 0.8333, 0.4855], ["N", 1.0, 0.3333, 0.4855], ["Ga", 0.1667, 0.6667, 0.4427], ["Ga", 0.3333, 1.0, 0.4427], ["Ga", 0.1667, 0.1667, 0.4427], ["Ga", 0.3333, 0.5, 0.4427], ["Ga", 0.5, 0.8333, 0.4427], ["Ga", 0.5, 0.3333, 0.4427], ["Ga", 0.6667, 0.6667, 0.4427], ["Ga", 0.8333, 1.0, 0.4427], ["Ga", 0.6667, 0.1667, 0.4427], ["Ga", 0.8333, 0.5, 0.4427], ["Ga", 0.0, 0.8333, 0.4427], ["Ga", 1.0, 0.3333, 0.4427], ["N", 0.0, 0.5, 0.4287], ["N", 0.1667, 0.8333, 0.4287], ["N", 0.0, 0.0, 0.4287], ["N", 0.1667, 0.3333, 0.4287], ["N", 0.3333, 0.6667, 0.4287], ["N", 0.3333, 0.1667, 0.4287], ["N", 0.5, 0.5, 0.4287], ["N", 0.6667, 0.8333, 0.4287], ["N", 0.5, 0.0, 0.4287], ["N", 0.6667, 0.3333, 0.4287], ["N", 0.8333, 0.6667, 0.4287], ["N", 0.8333, 0.1667, 0.4287], ["Ga", 0.0, 0.5, 0.386], ["Ga", 0.1667, 0.8333, 0.386], ["Ga", 0.0, 0.0, 0.386], ["Ga", 0.1667, 0.3333, 0.386], ["Ga", 0.3333, 0.6667, 0.386], ["Ga", 0.3333, 0.1667, 0.386], ["Ga", 0.5, 0.5, 0.386], ["Ga", 0.6667, 0.8333, 0.386], ["Ga", 0.5, 0.0, 0.386], ["Ga", 0.6667, 0.3333, 0.386], ["Ga", 0.8333, 0.6667, 0.386], ["Ga", 0.8333, 0.1667, 0.386], ["N", 0.1667, 0.6667, 0.372], ["N", 0.3333, 1.0, 0.372], ["N", 0.1667, 0.1667, 0.372], ["N", 0.3333, 0.5, 0.372], ["N", 0.5, 0.8333, 0.372], ["N", 0.5, 0.3333, 0.372], ["N", 0.6667, 0.6667, 0.372], ["N", 0.8333, 1.0, 0.372], ["N", 0.6667, 0.1667, 0.372], ["N", 0.8333, 0.5, 0.372], ["N", 0.0, 0.8333, 0.372], ["N", 1.0, 0.3333, 0.372], ["H", 0.3333, 1.0, 0.3497], ["H", 0.1667, 0.1667, 0.3497], ["H", 0.3333, 0.5, 0.3497], ["H", 0.5, 0.8333, 0.3497], ["H", 0.6667, 0.6667, 0.3497], ["H", 0.6667, 0.1667, 0.3497], ["H", 0.8333, 0.5, 0.3497], ["H", 0.0, 0.8333, 0.3497], ["H", 1.0, 0.3333, 0.3497], ["Ga", 0.0023, 0.5002, 0.0002], ["Ga", 0.1679, 0.8342, 0.001], ["Ga", 0.9981, 0.9953, 0.9992], ["Ga", 0.1693, 0.3284, 0.9984], ["Ga", 0.334, 0.6623, 0.0035], ["Ga", 0.3383, 0.1668, 0.0023], ["Ga", 0.5012, 0.4985, 0.0003], ["Ga", 0.6634, 0.8299, 0.0009], ["Ga", 0.4959, 0.9926, 0.0003], ["Ga", 0.671, 0.3362, 0.0003], ["Ga", 0.8371, 0.6703, 0.9994], ["Ga", 0.8305, 0.1646, 0.998], ["N", 0.1667, 0.6665, 0.0144], ["N", 0.3346, 0.9984, 0.0152], ["N", 0.1672, 0.1635, 0.0132], ["N", 0.3321, 0.4937, 0.0149], ["N", 0.4988, 0.8313, 0.0157], ["N", 0.5049, 0.3337, 0.0151], ["N", 0.6698, 0.6664, 0.0139], ["N", 0.8315, 0.9991, 0.0132], ["N", 0.6636, 0.1643, 0.0129], ["N", 0.8375, 0.5027, 0.0136], ["N", 0.0015, 0.8327, 0.0146], ["N", 0.0014, 0.3313, 0.0125], ["Ga", 0.1662, 0.6669, 0.0569], ["Ga", 0.3338, 0.9997, 0.0572], ["Ga", 0.1663, 0.1665, 0.0563], ["Ga", 0.3329, 0.4981, 0.057], ["Ga", 0.5003, 0.8338, 0.0576], ["Ga", 0.5011, 0.3338, 0.0571], ["Ga", 0.6673, 0.6666, 0.0565], ["Ga", 0.8331, 0.0002, 0.056], ["Ga", 0.6661, 0.1663, 0.056], ["Ga", 0.834, 0.5009, 0.0565], ["Ga", 1.0, 0.8333, 0.0567], ["Ga", 0.0004, 0.3328, 0.0558], ["N", 0.0, 0.5, 0.0707], ["N", 0.1667, 0.8333, 0.0707], ["N", 0.0, 0.0, 0.0707], ["N", 0.1667, 0.3333, 0.0707], ["N", 0.3333, 0.6667, 0.0707], ["N", 0.3333, 0.1667, 0.0707], ["N", 0.5, 0.5, 0.0707], ["N", 0.6667, 0.8333, 0.0707], ["N", 0.5, 0.0, 0.0707], ["N", 0.6667, 0.3333, 0.0707], ["N", 0.8333, 0.6667, 0.0707], ["N", 0.8333, 0.1667, 0.0707], ["Ga", 0.0, 0.5, 0.1135], ["Ga", 0.1667, 0.8333, 0.1135], ["Ga", 0.0, 0.0, 0.1135], ["Ga", 0.1667, 0.3333, 0.1135], ["Ga", 0.3333, 0.6667, 0.1135], ["Ga", 0.3333, 0.1667, 0.1135], ["Ga", 0.5, 0.5, 0.1135], ["Ga", 0.6667, 0.8333, 0.1135], ["Ga", 0.5, 0.0, 0.1135], ["Ga", 0.6667, 0.3333, 0.1135], ["Ga", 0.8333, 0.6667, 0.1135], ["Ga", 0.8333, 0.1667, 0.1135], ["N", 0.1667, 0.6667, 0.1275], ["N", 0.3333, 1.0, 0.1275], ["N", 0.1667, 0.1667, 0.1275], ["N", 0.3333, 0.5, 0.1275], ["N", 0.5, 0.8333, 0.1275], ["N", 0.5, 0.3333, 0.1275], ["N", 0.6667, 0.6667, 0.1275], ["N", 0.8333, 1.0, 0.1275], ["N", 0.6667, 0.1667, 0.1275], ["N", 0.8333, 0.5, 0.1275], ["N", 0.0, 0.8333, 0.1275], ["N", 1.0, 0.3333, 0.1275], ["Ga", 0.1667, 0.6667, 0.1702], ["Ga", 0.3333, 1.0, 0.1702], ["Ga", 0.1667, 0.1667, 0.1702], ["Ga", 0.3333, 0.5, 0.1702], ["Ga", 0.5, 0.8333, 0.1702], ["Ga", 0.5, 0.3333, 0.1702], ["Ga", 0.6667, 0.6667, 0.1702], ["Ga", 0.8333, 1.0, 0.1702], ["Ga", 0.6667, 0.1667, 0.1702], ["Ga", 0.8333, 0.5, 0.1702], ["Ga", 0.0, 0.8333, 0.1702], ["Ga", 1.0, 0.3333, 0.1702], ["N", 0.0, 0.5, 0.1842], ["N", 0.1667, 0.8333, 0.1842], ["N", 0.0, 0.0, 0.1842], ["N", 0.1667, 0.3333, 0.1842], ["N", 0.3333, 0.6667, 0.1842], ["N", 0.3333, 0.1667, 0.1842], ["N", 0.5, 0.5, 0.1842], ["N", 0.6667, 0.8333, 0.1842], ["N", 0.5, 0.0, 0.1842], ["N", 0.6667, 0.3333, 0.1842], ["N", 0.8333, 0.6667, 0.1842], ["N", 0.8333, 0.1667, 0.1842], ["Ga", 0.0, 0.5, 0.2269], ["Ga", 0.1667, 0.8333, 0.2269], ["Ga", 0.0, 0.0, 0.2269], ["Ga", 0.1667, 0.3333, 0.2269], ["Ga", 0.3333, 0.6667, 0.2269], ["Ga", 0.3333, 0.1667, 0.2269], ["Ga", 0.5, 0.5, 0.2269], ["Ga", 0.6667, 0.8333, 0.2269], ["Ga", 0.5, 0.0, 0.2269], ["Ga", 0.6667, 0.3333, 0.2269], ["Ga", 0.8333, 0.6667, 0.2269], ["Ga", 0.8333, 0.1667, 0.2269], ["N", 0.1667, 0.6667, 0.2409], ["N", 0.3333, 1.0, 0.2409], ["N", 0.1667, 0.1667, 0.2409], ["N", 0.3333, 0.5, 0.2409], ["N", 0.5, 0.8333, 0.2409], ["N", 0.5, 0.3333, 0.2409], ["N", 0.6667, 0.6667, 0.2409], ["N", 0.8333, 1.0, 0.2409], ["N", 0.6667, 0.1667, 0.2409], ["N", 0.8333, 0.5, 0.2409], ["N", 0.0, 0.8333, 0.2409], ["N", 1.0, 0.3333, 0.2409], ["H", 0.3333, 1.0, 0.2632], ["H", 0.1667, 0.1667, 0.2632], ["H", 0.3333, 0.5, 0.2632], ["H", 0.5, 0.8333, 0.2632], ["H", 0.6667, 0.6667, 0.2632], ["H", 0.6667, 0.1667, 0.2632], ["H", 0.8333, 0.5, 0.2632], ["H", 0.0, 0.8333, 0.2632], ["H", 1.0, 0.3333, 0.2632], ["O", 0.658, 0.5027, 0.698], ["O", 0.0048, 0.1393, 0.7973], ["O", 0.1248, 0.6553, 0.7532], ["O", 0.3094, 0.2977, 0.7078], ["O", 0.6969, 0.3692, 0.9593], ["O", 0.5258, 0.1702, 0.9201], ["Ta", 0.6481, 0.6544, 0.6744], ["Sn", 0.8637, 0.5383, 0.9334], ["O", 0.444, 0.5201, 0.7547], ["Ta", 0.0539, 0.1034, 0.834], ["O", 0.8593, 0.4728, 0.7981], ["O", 0.9852, 0.9867, 0.9602], ["Sn", 0.1634, 0.2092, 0.912], ["O", 0.1287, 0.4211, 0.7098], ["O", 0.8187, 0.1712, 0.9587], ["O", 0.7699, 0.845, 0.791], ["O", 0.8113, 0.1596, 0.891], ["Sn", 0.7063, 0.1725, 0.9267], ["O", 0.588, 0.4342, 0.8626], ["Ta", 0.1925, 0.737, 0.881], ["O", 0.3022, 0.1757, 0.6537], ["O", 0.4013, 0.5022, 0.8659], ["O", 0.5442, 0.3187, 0.8147], ["Sn", 0.7719, 0.9599, 0.8876], ["O", 0.3786, 0.1683, 0.9628], ["Ta", 0.807, 0.7677, 0.8248], ["O", 0.1703, 0.3273, 0.9569], ["O", 0.8518, 0.6359, 0.8447], ["O", 0.1239, 0.8243, 0.6525], ["O", 0.1066, 0.7189, 0.8078], ["Sn", 0.8155, 0.4669, 0.679], ["O", 0.1875, 0.0328, 0.9186], ["O", 0.5065, 0.6683, 0.9105], ["O", 0.6763, 0.5153, 0.9142], ["O", 0.1887, 0.8682, 0.9611], ["O", 0.3594, 0.4137, 0.8132], ["O", 0.8366, 0.3383, 0.7073], ["O", 0.6882, 0.8195, 0.6496], ["O", 0.827, 0.1406, 0.6529], ["O", 0.6254, 0.9167, 0.6955], ["Ta", 0.2007, 0.9157, 0.8133], ["Sn", 0.1694, 0.2054, 0.6759], ["O", 0.5073, 0.6138, 0.7019], ["O", 0.0114, 0.9038, 0.8182], ["O", 0.9705, 0.0376, 0.9045], ["O", 0.0019, 0.2449, 0.8487], ["O", 0.6912, 0.5871, 0.8033], ["Sn", 0.1638, 0.4891, 0.9385], ["O", 0.5432, 0.3559, 0.7493], ["O", 0.8268, 0.1017, 0.7417], ["O", 0.2393, 0.1197, 0.8226], ["O", 0.6164, 0.9342, 0.8598], ["O", 0.0123, 0.5129, 0.9586], ["Sn", 0.5124, 0.4399, 0.785], ["Ta", 0.4786, 0.4391, 0.7213], ["O", 0.1786, 0.3701, 0.6533], ["Ta", 0.4465, 0.8733, 0.6847], ["Ta", 0.0501, 0.5458, 0.7867], ["O", 0.1591, 0.5032, 0.8112], ["Sn", 0.3361, 0.5734, 0.8328], ["O", 0.8726, 0.9574, 0.8488], ["O", 0.1208, 0.9127, 0.7116], ["O", 0.799, 0.344, 0.8506], ["O", 0.4934, 0.4797, 0.9616], ["O", 0.002, 0.9998, 0.6555], ["O", 0.3244, 0.6435, 0.9636], ["Sn", 0.1795, 0.5438, 0.676], ["O", 0.6824, 0.3325, 0.6524], ["O", 0.4619, 0.9498, 0.9596], ["O", 0.9885, 0.3734, 0.7623], ["O", 0.994, 0.1498, 0.7001], ["O", 0.4707, 0.7349, 0.8087], ["O", 0.6252, 0.9545, 0.9174], ["O", 0.7757, 0.7833, 0.9021], ["O", 0.8221, 0.653, 0.6531], ["O", 0.2573, 0.7212, 0.7007], ["Sn", 0.8201, 0.9934, 0.6774], ["O", 0.4708, 0.9813, 0.6527], ["O", 0.658, 0.0316, 0.801], ["O", 0.0109, 0.7158, 0.9098], ["O", 0.1959, 0.2076, 0.8665], ["O", 0.6015, 0.7957, 0.9629], ["Ta", 0.7382, 0.4504, 0.8302], ["O", 0.868, 0.6888, 0.9587], ["Ta", 0.6005, 0.6001, 0.8875], ["Ta", 0.3285, 0.0007, 0.9369], ["O", 0.658, 0.7123, 0.8526], ["O", 0.3743, 0.3237, 0.9086], ["O", 0.1697, 0.8595, 0.8574], ["O", 0.3362, 0.8955, 0.9053], ["O", 0.4132, 0.9629, 0.7162], ["Ta", 0.5167, 0.9057, 0.8266], ["O", 0.2632, 0.6553, 0.9134], ["O", 0.8465, 0.3765, 0.9104], ["O", 0.3275, 0.7331, 0.8541], ["O", 0.3515, 0.6884, 0.6542], ["O", 0.0943, 0.3514, 0.9041], ["Ta", 0.9525, 0.2898, 0.7257], ["O", 0.3925, 0.9746, 0.8233], ["O", 0.0026, 0.5036, 0.6546], ["O", 0.2367, 0.9385, 0.7726], ["O", 0.0606, 0.5419, 0.8719], ["Sn", 0.5167, 0.3455, 0.9385], ["Ta", 0.9464, 0.3422, 0.8741], ["Sn", 0.8138, 0.0338, 0.7806], ["O", 0.8278, 0.8225, 0.6945], ["Sn", 0.9695, 0.8667, 0.9275], ["O", 0.5245, 0.5287, 0.6482], ["Ta", 0.4743, 0.7863, 0.9363], ["Sn", 0.2269, 0.842, 0.7347], ["O", 0.9527, 0.6423, 0.6994], ["Ta", 0.9988, 0.8121, 0.6814], ["Sn", 0.3887, 0.3126, 0.8479]]}, "definitions": "The barrier for holes is the channel's valence edge less the insulator's, and that for electrons is the insulator's conduction edge less the channel's. By our own rule, the glass's valence edge passes over one filled level for every 20 anions, which in oxides usually puts it 0.2 to 0.7 eV under the highest, and with nitrogen can put it further. Its conduction edge passes over up to as many empty levels that are spread over fewer than ten atoms.", "run_times": ["r²SCAN and HSE06 on the channel's crystal (4 atoms): 11 s on 16 vCPUs (Intel Xeon).", "melt, quench and vibrations of the glass with PET-MAD, 6 runs (104 atoms): 1,680 to 3,561 s each on 4 vCPUs (AMD EPYC).", "r²SCAN relaxation of the glass in the DFT code, 6 runs (104 atoms): 320 to 1,345 s each on 16 vCPUs (Intel Xeon).", "levels of the glass in the DFT code, once with HSE06 and twice with dielectric-dependent PBE0, 6 runs (104 atoms): 347 to 1,735 s each on 16 vCPUs (Intel Xeon).", "melt and quench of the insulator on the channel with PET-MAD, 10 runs (281 atoms): 1,075 to 1,643 s each on 16 vCPUs (AMD EPYC).", "r²SCAN relaxation of the stack in the DFT code, 10 runs (371 atoms): 473 to 1,008 s each on 16 vCPUs (Intel Xeon)."]}